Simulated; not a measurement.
{"formula": "LiYbFeF6", "space_group": "P-1", "property": "Bader charges", "method": {"name": "r²SCAN+U (U = 2.5 eV on Fe), with Bader's analysis of the density", "program": "our DFT code", "known_error": "In our tests on over 100 crystals, our DFT code's and VASP's mean charges of an element differed by 0.01 e in the median, and by about 0.3 e at most, in perchlorates, where our DFT code's match a calculation with all the electrons."}, "notes": ["A Bader charge is not an oxidation state: in a salt it's usually smaller, and in an alloy it also counts how the atoms share the space.", "Our own script averages the atoms' charges, and gives any maximum of the density on a bond between two like atoms of a non-metal or metalloid to those atoms.", "The values leave out spin–orbit coupling.", "The remaining notes are on the crystal's structure and ground state.", "The crystal's structure is within 0.1 Å of space group P-31c.", "r²SCAN binds trivalent Yb too weakly, by about 0.6 eV for each Yb atom beyond its usual error, and divalent YbCl₂ by 0.4, in our tests against measurement. It also puts Yb's filled 4f levels too high, which narrows the gap of a compound of divalent Yb or closes it.", "Beside the open 4f shell of trivalent Ce, Eu or Yb, the gap in r²SCAN+U usually opens at the 4f levels, and was 4 to 8 times too narrow in our tests on five oxides.", "r²SCAN+U can choose the wrong magnetic order, or give one to a crystal that really has none.", "With a U, an order of the d orbitals can distort a crystal far more than it really does."], "caution": "The crystal's structure or ground state is in some doubt; see the notes after the results.", "structure": {"cell": {"a": 5.11, "b": 5.141, "c": 9.705, "alpha": 89.83, "beta": 89.95, "gamma": 60.33}, "sites": [["Li", "2i", 0.3353, 0.3293, 0.2502], ["Yb", "1a", 0, 0, 0], ["Yb", "1b", 0, 0, 0.5], ["Fe", "2i", 0.3344, 0.3324, 0.7504], ["F", "2i", 0.0023, 0.3422, 0.3665], ["F", "2i", 0.0035, 0.345, 0.8654], ["F", "2i", 0.3397, 0.0074, 0.134], ["F", "2i", 0.3437, 0.6584, 0.8664], ["F", "2i", 0.3455, 0.6584, 0.3647], ["F", "2i", 0.348, 0.9945, 0.6338]], "relaxed_in": "r²SCAN+U (U = 2.5 eV on Fe)", "starting_structure": "a guess, made by putting other elements into another crystal's structure, and relaxing or resizing it with learned potentials"}, "values": {"mean_charges_e": {"Li": 0.92, "Yb": 2.22, "Fe": 1.75, "F": -0.82}, "mean_basin_volumes_Å3": {"Li": 2.9, "Yb": 12.9, "Fe": 8.7, "F": 14.4}}, "ground_state": {"method": "r²SCAN+U", "program": "our DFT code", "energy_above_hull_meV_per_atom": 37, "magnetic_order": "antiferromagnetic", "kind_of_order_is_decided_in_this_method": false}, "notes_on_the_results": {"notes": ["The remaining notes are on the crystal's structure and ground state.", "The crystal's relaxation began in space group P-31c with 18 atoms in the primitive cell, and didn't keep that symmetry.", "One structure of this formula that might lie lower, LiYbFeF₆ (structure by analogy, a second form in space group P-31c, with 18 atoms in its primitive cell), went uncalculated, so the energy above the hull may be too low.", "The magnetic order is undecided, since the lowest states are too close to rank with confidence."]}, "run_times": {"this_property": ["Our DFT code, r²SCAN+U single point with Bader charges, with its SCF unconverged (36 atoms, 240 k-points, spin-polarised): 19 min on 16 vCPUs (Intel Xeon).", "Our DFT code, r²SCAN+U single point with Bader charges (36 atoms, 240 k-points, spin-polarised): 85 min on 32 vCPUs (Intel Xeon).", "Together these used 50 vCPU-hours."]}}